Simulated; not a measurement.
{"material": "amorphous Sc₂O₃ on InGaSb₂", "family": "amorphous insulators on silicon, germanium and other cubic channels", "design": {"channel": "InGaSb2", "host": "Sc", "guest": null, "share": 0.1, "nitrogen": 0}, "what": "one periodic stack of amorphous Sc₂O₃ and InGaSb₂(001), with two interfaces", "formula": "Ga24In24Sc70O117Sb40", "method": "A stack is periodic, with two abrupt interfaces on InGaSb₂(001), and has no native oxide, interlayer, hydrogen or fixed charge. Both of the channel's faces end in Ga and In. The insulator has just enough extra anions to take the electrons of the faces' cut bonds. The channel is an unstrained, ordered cell of eight atoms, and not a random alloy. The insulator was melted and quenched between the faces by the learned potential PET-MAD, with every mass set to 25 u, under restraints that keep the channel whole, its back bonds free of anions, the anions apart and the film unpolarised. Then r²SCAN relaxed it for up to about eight steps at one k-point, with the channel's inner planes held, and lined up the two sides by the potentials at their atoms. The insulator's edges are medians over 6 cells of the glass alone, which PET-MAD quenched and r²SCAN relaxed. They are from PBE0 with 1/ε∞ of exact exchange, in one snapshot of PET-MAD's zero-point and 300 K vibrations. The channel's edges are HSE06's at r²SCAN's lattice, with the valence edge raised as spin–orbit coupling raises r²SCAN's. The code is our DFT code, but for the channel's lattice and spin–orbit shift and the glass's ε∞, which are VASP's.", "check_against_measurements": {"summary": "This method failed its check, against internal photoemission from one group on 12 channels and photoemission from seven groups on silicon. Between channels, a change in the insulator's conduction edge over the channel's valence edge was 0.68 eV off (root mean square), where 0.5 was allowed and predicting no change gives 0.70. A change of insulator was 0.69 eV off for electrons, against 0.64, and 0.87 for holes, against 0.92. Without silica, both were about twice as far off as predicting no change. Against internal photoemission, the conduction edges of insulators other than silica lay 0.5 eV too low on silicon, on average, and 0.5 eV too high on germanium. Barriers for holes were 0.7 eV too high on average, and Al₂O₃'s and HfO₂'s on silicon 0.9 to 2.3 eV too high. Nine of the alloy channels weren't compared, SiGe among them. The channel's gap, which the barrier for electrons subtracts, is unchecked, as are the density, the permittivity and the bonds.", "properties": {}}, "caveats": ["The potential feels no long-range field, and it sets where the ions near the interface end up, and so the interface's dipole. Melting eight pairs again in r²SCAN moved their mean barriers by up to 0.7 eV, and the standard errors leave that out.", "A stack has a gap if r²SCAN gives it over 0.3 eV at its one k-point. The others are averaged in, and the mean is unsound if they are the majority.", "By our own rule, a cell is partly crystallised if its cations' strongest Bragg peak is over half a perfect crystal's. Glassy ones have 0.15 to 0.4 of it, and some lie between.", "The hybrid's gaps of these glasses can miss those of real films by about 2 eV either way. Silica's is 9.9 eV against a measured 8.9 (Afanas'ev and Stesmans, 2000)."], "caution": "Some of these results are doubtful; see the notes after them.", "this_stack": {"electron_barrier_ev": 2.867, "hole_barrier_ev": 2.79, "r2scan_gap_at_one_k_point_ev": 0.989}, "mean_of_all_stacks": {"electron_barrier_ev": 2.863, "hole_barrier_ev": 2.794, "percent_with_a_gap": 90.0}, "partly_crystallised": false, "strongest_bragg_peak_of_the_cations": 0.157, "mean_atom_of_the_channel_faces": {"bonds_to_insulator_anions": 2.125, "bonds_to_insulator_cations": 0.5, "bonds_along_the_face": 0.0, "share_with_under_four_bonds": 0.125}, "largest_force_left_ev_angstrom": 0.076, "quench_ps": 14.7, "structure_from_learned_potential": {"lattice_angstrom": [[12.697, 0.0, 0.0], [0.0, 12.697, 0.0], [0.0, 0.0, 33.87]], "sites_fractional": [["Ga", 0.9901, 0.9891, 0.4806], ["In", 0.2301, 0.2506, 0.4728], ["Ga", 0.0228, 0.5125, 0.466], ["In", 0.2409, 0.7435, 0.4769], ["Ga", 0.4544, 0.9676, 0.4697], ["In", 0.7899, 0.2787, 0.4804], ["Ga", 0.5072, 0.5064, 0.4597], ["In", 0.793, 0.7933, 0.4556], ["Sb", 0.1108, 0.3684, 0.4189], ["Sb", 0.3756, 0.1286, 0.4256], ["Sb", 0.1208, 0.8783, 0.4262], ["Sb", 0.3793, 0.6345, 0.4225], ["Sb", 0.626, 0.3615, 0.4256], ["Sb", 0.8848, 0.1268, 0.4287], ["Sb", 0.6079, 0.88, 0.4232], ["Sb", 0.8873, 0.6197, 0.4211], ["Ga", 0.9951, 0.2412, 0.3751], ["In", 0.247, 0.9997, 0.3766], ["Ga", 0.0078, 0.7558, 0.3767], ["In", 0.2496, 0.4997, 0.3759], ["Ga", 0.4982, 0.2476, 0.3764], ["In", 0.7534, 0.0068, 0.3769], ["Ga", 0.5011, 0.7482, 0.3745], ["In", 0.7458, 0.4953, 0.3755], ["Sb", 0.1164, 0.125, 0.328], ["Sb", 0.3836, 0.375, 0.328], ["Sb", 0.1164, 0.625, 0.328], ["Sb", 0.3836, 0.875, 0.328], ["Sb", 0.6164, 0.125, 0.328], ["Sb", 0.8836, 0.375, 0.328], ["Sb", 0.6164, 0.625, 0.328], ["Sb", 0.8836, 0.875, 0.328], ["Ga", 0.0, 0.0, 0.2812], ["In", 0.25, 0.25, 0.2812], ["Ga", 0.0, 0.5, 0.2812], ["In", 0.25, 0.75, 0.2812], ["Ga", 0.5, 0.0, 0.2812], ["In", 0.75, 0.25, 0.2812], ["Ga", 0.5, 0.5, 0.2812], ["In", 0.75, 0.75, 0.2812], ["Sb", 0.1164, 0.375, 0.2343], ["Sb", 0.3836, 0.125, 0.2343], ["Sb", 0.1164, 0.875, 0.2343], ["Sb", 0.3836, 0.625, 0.2343], ["Sb", 0.6164, 0.375, 0.2343], ["Sb", 0.8836, 0.125, 0.2343], ["Sb", 0.6164, 0.875, 0.2343], ["Sb", 0.8836, 0.625, 0.2343], ["Ga", 0.0, 0.25, 0.1874], ["In", 0.25, 0.0, 0.1874], ["Ga", 0.0, 0.75, 0.1874], ["In", 0.25, 0.5, 0.1874], ["Ga", 0.5, 0.25, 0.1874], ["In", 0.75, 0.0, 0.1874], ["Ga", 0.5, 0.75, 0.1874], ["In", 0.75, 0.5, 0.1874], ["Sb", 0.1164, 0.125, 0.1406], ["Sb", 0.3836, 0.375, 0.1406], ["Sb", 0.1164, 0.625, 0.1406], ["Sb", 0.3836, 0.875, 0.1406], ["Sb", 0.6164, 0.125, 0.1406], ["Sb", 0.8836, 0.375, 0.1406], ["Sb", 0.6164, 0.625, 0.1406], ["Sb", 0.8836, 0.875, 0.1406], ["Ga", 0.0056, 0.9978, 0.0945], ["In", 0.2493, 0.2492, 0.0905], ["Ga", 0.0053, 0.4997, 0.0945], ["In", 0.257, 0.7469, 0.0912], ["Ga", 0.4958, 0.0038, 0.0908], ["In", 0.7515, 0.247, 0.0921], ["Ga", 0.5053, 0.4954, 0.0951], ["In", 0.7458, 0.7559, 0.0931], ["Sb", 0.1305, 0.3959, 0.0426], ["Sb", 0.3742, 0.1203, 0.0407], ["Sb", 0.1346, 0.8924, 0.0463], ["Sb", 0.4113, 0.6245, 0.0456], ["Sb", 0.626, 0.3853, 0.0449], ["Sb", 0.8941, 0.1239, 0.0482], ["Sb", 0.6287, 0.8896, 0.0421], ["Sb", 0.8896, 0.6298, 0.0507], ["Ga", 0.9873, 0.2786, 0.0068], ["In", 0.2274, 0.0131, 0.9791], ["Ga", 0.9897, 0.7824, 0.0103], ["In", 0.3017, 0.4941, 0.9919], ["Ga", 0.4877, 0.2735, 0.0042], ["In", 0.7861, 0.9923, 0.993], ["Ga", 0.5607, 0.7273, 0.9996], ["In", 0.7977, 0.4802, 0.0], ["O", 0.2689, 0.5892, 0.9413], ["Sc", 0.6601, 0.6127, 0.8361], ["Sc", 0.0589, 0.5209, 0.7434], ["O", 0.0215, 0.9875, 0.5352], ["O", 0.1028, 0.1411, 0.7035], ["O", 0.5216, 0.2695, 0.8199], ["O", 0.4816, 0.8286, 0.6594], ["Sc", 0.8268, 0.117, 0.6634], ["O", 0.0472, 0.8744, 0.8722], ["Sc", 0.1583, 0.0781, 0.5584], ["Sc", 0.2967, 0.2931, 0.5754], ["O", 0.43, 0.8035, 0.8872], ["O", 0.0418, 0.9133, 0.7562], ["O", 0.9268, 0.157, 0.8877], ["O", 0.5338, 0.6155, 0.654], ["Sc", 0.3265, 0.7508, 0.933], ["Sc", 0.0229, 0.6718, 0.6128], ["Sc", 0.7471, 0.3928, 0.8652], ["O", 0.3004, 0.6284, 0.5234], ["O", 0.2492, 0.1489, 0.9376], ["O", 0.863, 0.9654, 0.8247], ["O", 0.5778, 0.3905, 0.6594], ["O", 0.7401, 0.6811, 0.6956], ["O", 0.8535, 0.9132, 0.9021], ["O", 0.667, 0.7266, 0.8793], ["O", 0.2961, 0.994, 0.8553], ["O", 0.1467, 0.2418, 0.584], ["O", 0.2643, 0.1162, 0.6501], ["Sc", 0.9397, 0.5552, 0.8426], ["O", 0.9107, 0.8611, 0.4871], ["O", 0.0643, 0.5541, 0.8831], ["O", 0.7335, 0.3601, 0.597], ["Sc", 0.2935, 0.1705, 0.8584], ["Sc", 0.6887, 0.3483, 0.7051], ["O", 0.9246, 0.6683, 0.5615], ["Sc", 0.8281, 0.2383, 0.5632], ["O", 0.8517, 0.8695, 0.5715], ["Sc", 0.2377, 0.7471, 0.569], ["Sc", 0.4186, 0.5625, 0.5574], ["O", 0.5215, 0.5101, 0.5127], ["O", 0.082, 0.0548, 0.6118], ["O", 0.8981, 0.8736, 0.983], ["O", 0.3116, 0.2366, 0.728], ["O", 0.3106, 0.9778, 0.744], ["Sc", 0.0222, 0.9942, 0.7042], ["O", 0.7122, 0.0621, 0.7689], ["O", 0.5892, 0.118, 0.6068], ["Sc", 0.9781, 0.2461, 0.7256], ["O", 0.3284, 0.13, 0.5652], ["Sc", 0.1799, 0.5262, 0.527], ["O", 0.4623, 0.7493, 0.9603], ["O", 0.447, 0.4235, 0.7822], ["Sc", 0.1691, 0.9129, 0.628], ["O", 0.1362, 0.2015, 0.866], ["Sc", 0.7905, 0.7396, 0.5939], ["Sc", 0.2125, 0.6542, 0.6965], ["O", 0.9005, 0.0959, 0.7211], ["O", 0.2997, 0.906, 0.9403], ["Sc", 0.7715, 0.6581, 0.9179], ["Sc", 0.9886, 0.813, 0.5397], ["Sc", 0.1937, 0.8507, 0.747], ["Sc", 0.3919, 0.7092, 0.6386], ["O", 0.7608, 0.496, 0.798], ["O", 0.0556, 0.7437, 0.9618], ["O", 0.5027, 0.0847, 0.773], ["O", 0.7855, 0.5521, 0.8729], ["O", 0.1448, 0.5866, 0.4738], ["O", 0.5566, 0.9579, 0.9218], ["Sc", 0.3835, 0.7313, 0.835], ["O", 0.5032, 0.0363, 0.5146], ["O", 0.9939, 0.4871, 0.7942], ["Sc", 0.4705, 0.5208, 0.7358], ["O", 0.8394, 0.3386, 0.7316], ["O", 0.9081, 0.3815, 0.852], ["O", 0.4369, 0.1219, 0.8939], ["O", 0.7337, 0.5838, 0.5844], ["O", 0.5932, 0.4608, 0.8471], ["O", 0.7343, 0.2925, 0.8146], ["Sc", 0.8717, 0.598, 0.6736], ["Sc", 0.2242, 0.5728, 0.8845], ["O", 0.5141, 0.678, 0.7331], ["Sc", 0.5721, 0.7998, 0.9176], ["Sc", 0.8045, 0.8607, 0.675], ["O", 0.3277, 0.1583, 0.8042], ["Sc", 0.8795, 0.5033, 0.5627], ["O", 0.1362, 0.7727, 0.5237], ["O", 0.7572, 0.0931, 0.9426], ["O", 0.6851, 0.8238, 0.6348], ["O", 0.9403, 0.71, 0.8132], ["O", 0.217, 0.5267, 0.7309], ["Sc", 0.0912, 0.1428, 0.9201], ["Sc", 0.3778, 0.0006, 0.7975], ["O", 0.1452, 0.6006, 0.581], ["Sc", 0.6166, 0.3872, 0.7899], ["O", 0.5261, 0.2099, 0.9567], ["O", 0.8498, 0.118, 0.6013], ["O", 0.6638, 0.7105, 0.96], ["O", 0.1335, 0.1668, 0.5097], ["O", 0.7322, 0.244, 0.662], ["Sc", 0.0007, 0.6198, 0.9321], ["Sc", 0.2406, 0.3739, 0.7103], ["O", 0.3434, 0.5515, 0.8497], ["O", 0.9395, 0.347, 0.582], ["O", 0.9257, 0.2394, 0.5161], ["O", 0.7066, 0.0066, 0.6775], ["O", 0.9661, 0.2393, 0.7886], ["Sc", 0.5796, 0.9568, 0.6375], ["O", 0.5639, 0.2892, 0.5558], ["O", 0.7249, 0.1725, 0.5231], ["O", 0.6708, 0.0968, 0.8627], ["Sc", 0.3802, 0.976, 0.5502], ["O", 0.1046, 0.7117, 0.7378], ["O", 0.4534, 0.9715, 0.6003], ["O", 0.8866, 0.734, 0.6422], ["Sc", 0.5883, 0.1391, 0.546], ["O", 0.6269, 0.483, 0.7384], ["O", 0.1981, 0.3551, 0.6521], ["Sc", 0.563, 0.7728, 0.7771], ["O", 0.5135, 0.6619, 0.8173], ["O", 0.0109, 0.2308, 0.9561], ["Sc", 0.0527, 0.3053, 0.5378], ["O", 0.8574, 0.3317, 0.9884], ["O", 0.3514, 0.3185, 0.8799], ["Sc", 0.5947, 0.7322, 0.685], ["O", 0.9132, 0.7149, 0.9002], ["O", 0.0162, 0.4667, 0.5201], ["Sc", 0.4369, 0.2382, 0.7688], ["Sc", 0.7482, 0.5931, 0.7497], ["Sc", 0.2541, 0.1005, 0.7083], ["O", 0.7733, 0.4726, 0.6704], ["O", 0.3812, 0.3545, 0.9767], ["O", 0.2219, 0.3643, 0.5226], ["Sc", 0.8175, 0.0431, 0.8756], ["Sc", 0.6051, 0.2745, 0.6195], ["O", 0.2423, 0.7297, 0.8795], ["O", 0.3093, 0.7747, 0.7123], ["O", 0.8537, 0.865, 0.7319], ["Sc", 0.6361, 0.1602, 0.8095], ["O", 0.7356, 0.3051, 0.911], ["Sc", 0.8511, 0.9985, 0.7667], ["O", 0.8662, 0.5599, 0.9522], ["O", 0.1608, 0.9339, 0.6878], ["O", 0.244, 0.8196, 0.8039], ["Sc", 0.9882, 0.877, 0.9315], ["Sc", 0.6035, 0.0414, 0.7267], ["O", 0.3582, 0.8844, 0.4968], ["Sc", 0.8439, 0.2317, 0.9386], ["Sc", 0.4073, 0.1141, 0.626], ["Sc", 0.4028, 0.9682, 0.9011], ["O", 0.9165, 0.9658, 0.6563], ["O", 0.478, 0.037, 0.6798], ["O", 0.9129, 0.6075, 0.7312], ["Sc", 0.634, 0.4279, 0.5485], ["O", 0.3156, 0.4548, 0.5864], ["O", 0.531, 0.4847, 0.592], ["Sc", 0.8679, 0.371, 0.7884], ["O", 0.7759, 0.4137, 0.5207], ["O", 0.2379, 0.932, 0.5718], ["O", 0.9287, 0.5198, 0.622], ["Sc", 0.9091, 0.8285, 0.8523], ["O", 0.9582, 0.2461, 0.661], ["O", 0.5694, 0.8834, 0.7294], ["Sc", 0.1904, 0.5024, 0.6273], ["O", 0.4007, 0.7033, 0.5816], ["O", 0.5972, 0.267, 0.7454], ["O", 0.3946, 0.4276, 0.6994], ["O", 0.3101, 0.5735, 0.6534], ["Sc", 0.4178, 0.8919, 0.708], ["O", 0.0832, 0.9994, 0.9441], ["O", 0.0775, 0.3724, 0.7254], ["Sc", 0.9375, 0.9878, 0.5949], ["Sc", 0.4255, 0.4319, 0.6419], ["Sc", 0.1924, 0.8675, 0.8547], ["Sc", 0.9958, 0.2486, 0.845], ["Sc", 0.1138, 0.2045, 0.6426], ["Sc", 0.4355, 0.4197, 0.8429], ["Sc", 0.8675, 0.3661, 0.6378], ["Sc", 0.9636, 0.7602, 0.7573], ["O", 0.0567, 0.8261, 0.5981], ["Sc", 0.3809, 0.2445, 0.9313], ["O", 0.2458, 0.7728, 0.6297], ["O", 0.7039, 0.7027, 0.7871], ["O", 0.4538, 0.8613, 0.8053], ["O", 0.4208, 0.2764, 0.6203], ["Sc", 0.5995, 0.1123, 0.9165], ["O", 0.0902, 0.6005, 0.6617], ["Sc", 0.648, 0.5212, 0.632]]}, "structure_after_r2scan": {"lattice_angstrom": [[12.697, 0.0, 0.0], [0.0, 12.697, 0.0], [0.0, 0.0, 33.87]], "sites_fractional": [["Ga", 0.9772, 0.9869, 0.4798], ["In", 0.2204, 0.2439, 0.4726], ["Ga", 0.0162, 0.5078, 0.464], ["In", 0.2275, 0.7359, 0.4758], ["Ga", 0.444, 0.9619, 0.4698], ["In", 0.7739, 0.2811, 0.4793], ["Ga", 0.5023, 0.5076, 0.4607], ["In", 0.7786, 0.7871, 0.4565], ["Sb", 0.1061, 0.364, 0.4178], ["Sb", 0.3714, 0.1268, 0.4261], ["Sb", 0.1122, 0.8774, 0.4267], ["Sb", 0.3756, 0.6353, 0.4227], ["Sb", 0.6177, 0.3637, 0.4248], ["Sb", 0.8782, 0.1275, 0.4293], ["Sb", 0.6004, 0.8783, 0.4233], ["Sb", 0.8822, 0.6207, 0.4207], ["Ga", 0.9902, 0.2366, 0.3746], ["In", 0.2434, 0.9973, 0.3769], ["Ga", 0.0045, 0.7548, 0.3762], ["In", 0.2482, 0.4975, 0.3765], ["Ga", 0.4946, 0.2448, 0.3761], ["In", 0.7509, 0.0047, 0.3776], ["Ga", 0.4986, 0.746, 0.3742], ["In", 0.7436, 0.4939, 0.3754], ["Sb", 0.1164, 0.125, 0.328], ["Sb", 0.3836, 0.375, 0.328], ["Sb", 0.1164, 0.625, 0.328], ["Sb", 0.3836, 0.875, 0.328], ["Sb", 0.6164, 0.125, 0.328], ["Sb", 0.8836, 0.375, 0.328], ["Sb", 0.6164, 0.625, 0.328], ["Sb", 0.8836, 0.875, 0.328], ["Ga", 0.0, 0.0, 0.2812], ["In", 0.25, 0.25, 0.2812], ["Ga", 0.0, 0.5, 0.2812], ["In", 0.25, 0.75, 0.2812], ["Ga", 0.5, 0.0, 0.2812], ["In", 0.75, 0.25, 0.2812], ["Ga", 0.5, 0.5, 0.2812], ["In", 0.75, 0.75, 0.2812], ["Sb", 0.1164, 0.375, 0.2343], ["Sb", 0.3836, 0.125, 0.2343], ["Sb", 0.1164, 0.875, 0.2343], ["Sb", 0.3836, 0.625, 0.2343], ["Sb", 0.6164, 0.375, 0.2343], ["Sb", 0.8836, 0.125, 0.2343], ["Sb", 0.6164, 0.875, 0.2343], ["Sb", 0.8836, 0.625, 0.2343], ["Ga", 0.0, 0.25, 0.1874], ["In", 0.25, 0.0, 0.1874], ["Ga", 0.0, 0.75, 0.1874], ["In", 0.25, 0.5, 0.1874], ["Ga", 0.5, 0.25, 0.1874], ["In", 0.75, 0.0, 0.1874], ["Ga", 0.5, 0.75, 0.1874], ["In", 0.75, 0.5, 0.1874], ["Sb", 0.1164, 0.125, 0.1406], ["Sb", 0.3836, 0.375, 0.1406], ["Sb", 0.1164, 0.625, 0.1406], ["Sb", 0.3836, 0.875, 0.1406], ["Sb", 0.6164, 0.125, 0.1406], ["Sb", 0.8836, 0.375, 0.1406], ["Sb", 0.6164, 0.625, 0.1406], ["Sb", 0.8836, 0.875, 0.1406], ["Ga", 0.0039, 0.9989, 0.0947], ["In", 0.248, 0.2497, 0.0901], ["Ga", 0.004, 0.5012, 0.094], ["In", 0.2565, 0.7475, 0.0911], ["Ga", 0.4932, 0.0053, 0.0907], ["In", 0.7492, 0.2481, 0.0919], ["Ga", 0.5046, 0.4951, 0.0947], ["In", 0.7436, 0.7575, 0.093], ["Sb", 0.1229, 0.3922, 0.0414], ["Sb", 0.3679, 0.1161, 0.0404], ["Sb", 0.128, 0.889, 0.0462], ["Sb", 0.4033, 0.6195, 0.0453], ["Sb", 0.6198, 0.3818, 0.0441], ["Sb", 0.8888, 0.1205, 0.048], ["Sb", 0.6218, 0.8874, 0.042], ["Sb", 0.8842, 0.6276, 0.0507], ["Ga", 0.9779, 0.2739, 0.0056], ["In", 0.2128, 0.007, 0.9787], ["Ga", 0.9814, 0.7794, 0.01], ["In", 0.2896, 0.4902, 0.9917], ["Ga", 0.478, 0.2711, 0.0041], ["In", 0.7773, 0.99, 0.9934], ["Ga", 0.5497, 0.7234, 0.0002], ["In", 0.7919, 0.4751, 0.0013], ["O", 0.2564, 0.5866, 0.9409], ["Sc", 0.6522, 0.6027, 0.8348], ["Sc", 0.0351, 0.5109, 0.7422], ["O", 0.0041, 0.9838, 0.5345], ["O", 0.0822, 0.138, 0.7013], ["O", 0.5002, 0.2583, 0.8191], ["O", 0.4607, 0.8193, 0.659], ["Sc", 0.803, 0.1083, 0.6608], ["O", 0.0325, 0.865, 0.8729], ["Sc", 0.1408, 0.0739, 0.5575], ["Sc", 0.282, 0.2878, 0.5753], ["O", 0.4235, 0.7973, 0.8887], ["O", 0.0055, 0.9085, 0.7494], ["O", 0.9145, 0.1499, 0.8868], ["O", 0.4999, 0.6026, 0.6571], ["Sc", 0.3174, 0.7456, 0.933], ["Sc", 0.0056, 0.6677, 0.612], ["Sc", 0.7299, 0.3815, 0.8649], ["O", 0.2875, 0.6213, 0.5238], ["O", 0.2364, 0.1423, 0.9384], ["O", 0.8489, 0.9541, 0.8227], ["O", 0.5618, 0.3858, 0.6594], ["O", 0.7061, 0.6414, 0.6872], ["O", 0.8385, 0.9093, 0.9012], ["O", 0.6566, 0.7175, 0.8796], ["O", 0.2865, 0.9872, 0.8584], ["O", 0.1306, 0.2352, 0.5821], ["O", 0.2456, 0.1157, 0.6479], ["Sc", 0.9249, 0.5454, 0.8423], ["O", 0.9003, 0.8573, 0.485], ["O", 0.0509, 0.5509, 0.8824], ["O", 0.72, 0.3403, 0.5951], ["Sc", 0.2836, 0.161, 0.8587], ["Sc", 0.6706, 0.3331, 0.7042], ["O", 0.9083, 0.6621, 0.5604], ["Sc", 0.8132, 0.228, 0.561], ["O", 0.8309, 0.86, 0.5693], ["Sc", 0.2241, 0.736, 0.5674], ["Sc", 0.4068, 0.5562, 0.558], ["O", 0.5147, 0.512, 0.5135], ["O", 0.0621, 0.0491, 0.6108], ["O", 0.8878, 0.8705, 0.984], ["O", 0.2898, 0.2296, 0.7284], ["O", 0.2891, 0.9734, 0.7395], ["Sc", 0.0008, 0.9945, 0.6989], ["O", 0.6935, 0.0482, 0.7683], ["O", 0.5647, 0.1137, 0.6043], ["Sc", 0.9555, 0.2375, 0.7242], ["O", 0.3138, 0.1257, 0.5643], ["Sc", 0.1685, 0.5178, 0.5267], ["O", 0.452, 0.7447, 0.9608], ["O", 0.4322, 0.4177, 0.7819], ["Sc", 0.1491, 0.9069, 0.625], ["O", 0.1247, 0.1919, 0.8653], ["Sc", 0.7709, 0.7304, 0.593], ["Sc", 0.1891, 0.6447, 0.6982], ["O", 0.8771, 0.0867, 0.7187], ["O", 0.289, 0.8991, 0.9411], ["Sc", 0.7578, 0.6468, 0.9183], ["Sc", 0.9721, 0.8052, 0.5381], ["Sc", 0.1638, 0.8529, 0.7418], ["Sc", 0.3651, 0.7022, 0.6404], ["O", 0.741, 0.4853, 0.7966], ["O", 0.0439, 0.7398, 0.9613], ["O", 0.4808, 0.0688, 0.772], ["O", 0.7736, 0.5413, 0.8726], ["O", 0.1388, 0.5793, 0.4728], ["O", 0.5482, 0.9533, 0.9226], ["Sc", 0.3807, 0.7148, 0.8392], ["O", 0.4884, 0.0308, 0.5148], ["O", 0.9729, 0.4776, 0.7932], ["Sc", 0.4541, 0.5081, 0.7339], ["O", 0.8176, 0.3263, 0.7322], ["O", 0.8919, 0.3706, 0.8513], ["O", 0.426, 0.1169, 0.8954], ["O", 0.7183, 0.5717, 0.5863], ["O", 0.5797, 0.4493, 0.847], ["O", 0.715, 0.2816, 0.8146], ["Sc", 0.8547, 0.5838, 0.6706], ["Sc", 0.211, 0.5692, 0.8841], ["O", 0.497, 0.665, 0.7345], ["Sc", 0.5652, 0.7949, 0.9184], ["Sc", 0.7828, 0.8561, 0.6725], ["O", 0.3076, 0.1422, 0.8037], ["Sc", 0.869, 0.4981, 0.56], ["O", 0.1209, 0.7641, 0.5229], ["O", 0.7456, 0.0888, 0.9436], ["O", 0.6637, 0.8115, 0.634], ["O", 0.9195, 0.7009, 0.813], ["O", 0.1934, 0.5172, 0.7326], ["Sc", 0.079, 0.1365, 0.9193], ["Sc", 0.3412, 0.9809, 0.7966], ["O", 0.1281, 0.5938, 0.5803], ["Sc", 0.5976, 0.3754, 0.7888], ["O", 0.5146, 0.2063, 0.9571], ["O", 0.8295, 0.1081, 0.5993], ["O", 0.6533, 0.7031, 0.9611], ["O", 0.1191, 0.1595, 0.5075], ["O", 0.7022, 0.2269, 0.6617], ["Sc", 0.9879, 0.616, 0.932], ["Sc", 0.2192, 0.3661, 0.7098], ["O", 0.3333, 0.5449, 0.8509], ["O", 0.9267, 0.339, 0.5791], ["O", 0.9102, 0.234, 0.5133], ["O", 0.6849, 0.9947, 0.6756], ["O", 0.9497, 0.2303, 0.7879], ["Sc", 0.5572, 0.9456, 0.6363], ["O", 0.5433, 0.2911, 0.5548], ["O", 0.7057, 0.1747, 0.5212], ["O", 0.6573, 0.0898, 0.862], ["Sc", 0.3625, 0.9714, 0.5493], ["O", 0.0816, 0.7074, 0.7381], ["O", 0.4317, 0.9622, 0.5999], ["O", 0.8658, 0.7243, 0.6415], ["Sc", 0.5683, 0.1412, 0.5441], ["O", 0.6086, 0.4669, 0.7368], ["O", 0.1743, 0.3483, 0.6514], ["Sc", 0.5446, 0.7624, 0.7767], ["O", 0.5072, 0.6517, 0.8195], ["O", 0.0009, 0.2281, 0.9548], ["Sc", 0.0369, 0.2988, 0.5352], ["O", 0.8474, 0.3261, 0.9881], ["O", 0.3383, 0.3102, 0.88], ["Sc", 0.5702, 0.7212, 0.6851], ["O", 0.8966, 0.7104, 0.9014], ["O", 0.0058, 0.4606, 0.5179], ["Sc", 0.4164, 0.2202, 0.7684], ["Sc", 0.7266, 0.5782, 0.7469], ["Sc", 0.2341, 0.0965, 0.7057], ["O", 0.7623, 0.452, 0.6685], ["O", 0.3712, 0.3521, 0.977], ["O", 0.2133, 0.357, 0.5221], ["Sc", 0.8049, 0.0366, 0.8726], ["Sc", 0.585, 0.2691, 0.6184], ["O", 0.2349, 0.7253, 0.8765], ["O", 0.2854, 0.7686, 0.7097], ["O", 0.817, 0.8452, 0.7304], ["Sc", 0.6178, 0.1485, 0.8082], ["O", 0.7202, 0.2943, 0.911], ["Sc", 0.8337, 0.9821, 0.7637], ["O", 0.856, 0.5521, 0.9524], ["O", 0.1402, 0.931, 0.685], ["O", 0.2051, 0.8651, 0.7996], ["Sc", 0.9724, 0.8717, 0.9312], ["Sc", 0.5838, 0.031, 0.7265], ["O", 0.3466, 0.8782, 0.4959], ["Sc", 0.8329, 0.2252, 0.9378], ["Sc", 0.3907, 0.1086, 0.6245], ["Sc", 0.3943, 0.9633, 0.9029], ["O", 0.8944, 0.9579, 0.6539], ["O", 0.4585, 0.0272, 0.6783], ["O", 0.8887, 0.5996, 0.7293], ["Sc", 0.6239, 0.4277, 0.5507], ["O", 0.3004, 0.4505, 0.5873], ["O", 0.5186, 0.4826, 0.5936], ["Sc", 0.8484, 0.3593, 0.7884], ["O", 0.7645, 0.4158, 0.5206], ["O", 0.2188, 0.9286, 0.57], ["O", 0.9157, 0.5114, 0.6195], ["Sc", 0.8938, 0.82, 0.8523], ["O", 0.9342, 0.2361, 0.6592], ["O", 0.5476, 0.8715, 0.729], ["Sc", 0.169, 0.496, 0.6271], ["O", 0.3826, 0.6938, 0.5836], ["O", 0.5791, 0.251, 0.7458], ["O", 0.3721, 0.4177, 0.6983], ["O", 0.2836, 0.5666, 0.6552], ["Sc", 0.3969, 0.8863, 0.7071], ["O", 0.0693, 0.9938, 0.9439], ["O", 0.0534, 0.3648, 0.7233], ["Sc", 0.9186, 0.978, 0.5926], ["Sc", 0.4084, 0.4294, 0.6415], ["Sc", 0.1774, 0.8671, 0.8553], ["Sc", 0.9843, 0.2406, 0.844], ["Sc", 0.0937, 0.1998, 0.6405], ["Sc", 0.4229, 0.4097, 0.8426], ["Sc", 0.852, 0.3571, 0.6337], ["Sc", 0.9361, 0.7487, 0.7556], ["O", 0.0315, 0.8243, 0.5968], ["Sc", 0.3682, 0.2385, 0.9318], ["O", 0.2205, 0.7652, 0.6271], ["O", 0.6873, 0.6905, 0.784], ["O", 0.4216, 0.8396, 0.8032], ["O", 0.4042, 0.2723, 0.6201], ["Sc", 0.5899, 0.109, 0.9169], ["O", 0.0672, 0.5943, 0.6621], ["Sc", 0.6308, 0.521, 0.6373]]}, "definitions": "The barrier for holes is the channel's valence edge less the insulator's, and that for electrons is the insulator's conduction edge less the channel's. By our own rule, the glass's valence edge passes over one filled level for every 20 anions, which in oxides usually puts it 0.2 to 0.7 eV under the highest, and with nitrogen can put it further. Its conduction edge passes over up to as many empty levels that are spread over fewer than ten atoms.", "notes_on_the_results": {"caveats": ["The channel has next to no gap in this calculation, and any that the real one has would lower the barrier for electrons."]}, "run_times": ["r²SCAN and HSE06 on the channel's crystal in our DFT code (8 atoms): 296 s on 16 vCPUs (Intel Xeon).", "melt, quench and vibrations of the glass with PET-MAD, 6 runs (105 atoms): 959 to 2,937 s each on 4 vCPUs (AMD EPYC, Intel Xeon).", "r²SCAN relaxation of the glass in our DFT code, 6 runs (105 atoms): 75 to 466 s each on 16 vCPUs (AMD EPYC, Intel Xeon).", "levels of the glass in our DFT code, once with HSE06 and twice with dielectric-dependent PBE0, 6 runs (105 atoms): 253 to 497 s each on 16 vCPUs (AMD EPYC).", "melt and quench of the insulator on the channel with PET-MAD, 10 runs (275 atoms): 616 to 1,248 s each on 16 vCPUs (AMD EPYC, Intel Xeon).", "r²SCAN relaxation of the stack in our DFT code, 10 runs (275 atoms): 329 to 1,040 s each on 16 vCPUs (AMD EPYC, Intel Xeon)."]}